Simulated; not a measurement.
{"formula": "C5H5AuClNO", "space_group": "P-1", "property": "effective masses", "method": {"name": "r²SCAN+rVV10 without spin–orbit coupling or phonons, as the bare bands' conductivity masses, averaged over each edge's carriers at 300 K", "program": "The DFT code and BoltzTraP2 26.3.1"}, "notes": ["A carrier's mass is the harmonic mean over directions.", "The distance to the next band is the least at one k-point, among the states within 0.1 eV of the edge.", "A density-of-states mass gives the effective density of states at 300 K, and can lie under the conductivity mass where a band isn't parabolic.", "Spin–orbit coupling on its heavy atoms can change the masses markedly.", "Values are capped at 50 mₑ. A heavier mass is only rough, and the interpolation's noise can make it far too light.", "Coordinates of k are in the reciprocal axes of the conventional cell.", "The remaining notes are on the crystal's structure and ground state.", "In a crystal of molecules, the gap in r²SCAN+rVV10 was typically 35 to 45% narrower than by G₀W₀ in our tests."], "values": {"electron_mass_mₑ": 4.2, "electron_masses_by_direction_mₑ": {"at 5° from c": 1.7, "at 10° from [1−10]": 9.5, "at 26° from [110]": 48}, "electron_density_of_states_mass_mₑ": 6.5, "effective_density_of_conduction_states_at_300_K_per_cm3": 4.1e+20, "conduction_bottom_at": "near k = (−0.21, 0.02, 0.07)", "distance_to_the_next_conduction_band_eV": 0.18, "hole_mass_mₑ": 9.5, "hole_masses_by_direction_mₑ": {"at 6° from c": 4.2, "at 8° from the normal to the bc plane": 15, "normal to the ac plane": "over 50"}, "hole_density_of_states_mass_mₑ": 7.4, "effective_density_of_valence_states_at_300_K_per_cm3": 5.1e+20, "valence_top_at": "zone-boundary point k = (0.5, 0, 0)", "distance_to_the_next_valence_band_eV": 0.03}, "structure": {"cell": {"a": 8.597, "b": 9.28, "c": 9.455, "alpha": 81.38, "beta": 67.77, "gamma": 82.08}, "sites": [["N", "2i", 0.0431, 0.2351, 0.1808], ["N", "2i", 0.2809, 0.9175, 0.2053], ["H", "2i", 0.0058, 0.5857, 0.1807], ["H", "2i", 0.091, 0.3077, 0.2199], ["H", "2i", 0.1232, 0.1861, 0.087], ["H", "2i", 0.2196, 0.4478, 0.9308], ["H", "2i", 0.24, 0.4467, 0.443], ["H", "2i", 0.2615, 0.9943, 0.2781], ["H", "2i", 0.3973, 0.9091, 0.1215], ["H", "2i", 0.4466, 0.8272, 0.493], ["H", "2i", 0.5036, 0.5971, 0.8253], ["H", "2i", 0.5136, 0.6101, 0.3105], ["Au", "2i", 0.05, 0.1705, 0.599], ["Au", "2i", 0.2003, 0.9621, 0.7994], ["C", "2i", 0.1115, 0.8019, 0.745], ["C", "2i", 0.1324, 0.609, 0.1065], ["C", "2i", 0.1699, 0.8249, 0.2278], ["C", "2i", 0.2133, 0.7219, 0.6195], ["C", "2i", 0.2165, 0.7179, 0.1215], ["C", "2i", 0.2423, 0.5386, 0.9776], ["C", "2i", 0.2678, 0.5456, 0.4725], ["C", "2i", 0.3683, 0.741, 0.5058], ["C", "2i", 0.3866, 0.6091, 0.9219], ["C", "2i", 0.4025, 0.6279, 0.4111], ["O", "2i", 0.1517, 0.5998, 0.5989], ["O", "2i", 0.3744, 0.7166, 0.0074], ["Cl", "2i", 0.2998, 0.1784, 0.3853], ["Cl", "2i", 0.3137, 0.1453, 0.8625]], "relaxed_in": "r²SCAN+rVV10", "starting_structure": "a measured one from the Crystallography Open Database"}, "ground_state": {"method": "r²SCAN+rVV10", "program": "dft", "energy_above_hull_meV_per_atom": 332, "magnetic_order": "none"}, "notes_on_the_results": {"notes": ["Holes, whose edge lies at the zone-boundary point k = (0.5, 0, 0): 4.20 mₑ at 6° from c, 15.1 at 8° from the normal to the bc plane and 78 normal to the ac plane, with a harmonic mean of 9.46. Their density-of-states mass, with all bands and valleys, is 7.44 mₑ. At the edge's own wavevector, the next band lies 0.16 eV lower. Among the states within 0.1 eV of the edge, that vertical distance falls to about 0.03 eV."], "on_the_method": {"known_error": "We have no test on crystals of molecules or on bands as narrow as its electrons' and holes', whose masses depend strongly on the functional, and whose real carriers often hop as small polarons."}}, "run_times": {"this_property": ["r²SCAN+rVV10 single point with band energies, 6 runs (56 atoms, 18 k-points): from 6 s (bands at 1 k-point) to 1.8 min (bands at 320 k-points) on 16 vCPUs, summing to 4.8 min.", "BoltzTraP2, band interpolation and Boltzmann transport (56 atoms, 5 bands, 545 irreducible k-points): 3 s on 4 vCPUs (Intel Xeon).", "Together these used 76 vCPU-minutes."]}}